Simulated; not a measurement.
{"formula": "NaZn4As3", "space_group": "R-3m", "property": "Bader charges", "method": {"name": "r²SCAN, with Bader's analysis of the density", "program": "our DFT code", "known_error": "In our tests on over 100 crystals, our DFT code's and VASP's mean charges of an element differed by 0.01 e in the median, and by about 0.3 e at most, in perchlorates, where our DFT code's match a calculation with all the electrons."}, "notes": ["Sites are numbered by element in the order of the structure's list, and are given only where an element's atoms differ by 0.05 e or more.", "A Bader charge is not an oxidation state: in a salt it's usually smaller, and in an alloy it also counts how the atoms share the space.", "Our own script averages the atoms' charges, and gives any maximum of the density on a bond between two like atoms of a non-metal or metalloid to those atoms."], "caution": "The crystal's structure or ground state is in some doubt; see the notes after the results.", "values": {"mean_charges_e": {"Na": 0.85, "Zn": 0.57, "As": -1.05}, "charges_of_unlike_sites_e": {"Zn1": 0.6, "Zn2": 0.54}, "mean_basin_volumes_Å3": {"Na": 9.7, "Zn": 15.6, "As": 29.8}}, "structure": {"cell": {"a": 4.134, "c": 32.785}, "sites": [["Na", "3a", 0, 0, 0], ["Zn", "6c", 0, 0, 0.1992], ["Zn", "6c", 0, 0, 0.4084], ["As", "3b", 0, 0, 0.5], ["As", "6c", 0, 0, 0.2737]], "relaxed_in": "r²SCAN", "starting_structure": "a measured one from the Crystallography Open Database"}, "ground_state": {"method": "r²SCAN", "program": "our DFT code", "energy_above_hull_meV_per_atom": 0, "magnetic_order": "none"}, "notes_on_the_results": {"notes": ["The remaining notes are on the crystal's structure and ground state.", "In r²SCAN, a gap as narrow as this crystal's is often half the real one, or less."]}, "run_times": {"this_property": ["Our DFT code, r²SCAN single point with Bader charges (8 atoms, 338 k-points): 16 s on 4 vCPUs (AMD EPYC)."]}}